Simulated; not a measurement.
{"formula": "Ta6Mo5Mn", "space_group": "Immm", "property": "surface energy and work function", "of": {"face": "(0 0 1)", "termination": "Ta2Mo2, with Ta2MoMn at 2.26 Å beneath it as cut"}, "method": {"name": "r²SCAN on a slab", "program": "dft", "known_error": "In our r²SCAN tests on four faces of Fe and Ni, work functions were 0.25 to 1.0 eV too low, and Fe's mean surface energy matched measurement; other magnets' are untested."}, "notes": ["The slab was started in the crystal's magnetic order, and no other was tried at the face.", "The surface stress is rough: in our test on one face of a metal, it went from 0.8 to 1.9 N/m with the mesh and the thickness.", "The moments are sizes, for each element's outermost atoms, however deep those lie. Each is within a sphere whose radius is about 0.4 of its atom's shortest bond, so a change in that bond at the face changes the value by that alone.", "The cut breaks 27.5 Ta–Mo (2.77 to 2.81 Å), 13.8 Mo–Mo (3.24 Å) and 13.8 Ta–Ta (3.18 to 3.19 Å) bonds per nm², for the two new faces together.", "The slab is bare and stoichiometric. A learned potential (PET-OMat) chose its cut and starting positions, from which r²SCAN relaxed it. A reconstruction may have been missed, and no other thickness was tried.", "The values leave out spin–orbit coupling.", "The remaining notes are on the crystal's structure and ground state.", "r²SCAN can give a metal moments that are too large, or that the real one lacks, and can choose the wrong order."], "structure": {"cell": {"a": 4.527, "b": 6.416, "c": 13.613}, "sites": [["Ta", "4g", 0, 0.2459, 0], ["Ta", "8l", 0, 0.252, 0.3323], ["Mo", "2b", 0, 0.5, 0.5], ["Mo", "4i", 0, 0, 0.1673], ["Mo", "4j", 0.5, 0, 0.3375], ["Mn", "2c", 0.5, 0.5, 0]], "relaxed_in": "r²SCAN", "starting_structure": "a calculated one from the Alexandria database", "slab": {"atoms": 48, "thickness_A": 13.6, "surface_cell": {"a": 6.42, "b": 9.05, "gamma": 90.0}}}, "values": {"surface_energy_J_per_m2": 2.97, "work_function_eV": 4.7, "tensile_surface_stress_averaged_over_directions_N_per_m": 3.9, "outer_atoms_move_out_from_slab_middle_A": {"Ta": -0.13, "Mo": -0.05}, "moment_within_spheres_of_topmost_atoms_μB": {"Mn": 2.61}, "their_moment_within_spheres_in_the_crystal_μB": {"Mn": 2.95}}, "ground_state": {"method": "r²SCAN", "program": "dft", "energy_above_hull_meV_per_atom": 25, "magnetic_order": "antiferromagnetic"}, "run_times": {"this_property": ["The learned potential PET-OMat, first guess at the structure, which DFT may not use (24 atoms): 9 s on 4 vCPUs (AMD EPYC).", "The learned potential PET-OMat, screening and relaxations of candidate slabs, 3 runs (at most 96 atoms): from 71 s (1 face) to 3.7 min (11 faces) on 16 vCPUs (AMD EPYC), summing to 6.3 min.", "r²SCAN relaxation in a fixed cell, 5 runs (spin-polarised, cell with vacuum): from 4.4 min (48 atoms, 20 k-points, 8 steps) to 11 min (48 atoms, 20 k-points, 9 steps) on 16 vCPUs, summing to 38 min.", "r²SCAN single point, 9 runs (spin-polarised): from 76 s (24 atoms, 648 k-points) to 11 min (96 atoms, 36 k-points, cell with vacuum) on 16 vCPUs, summing to 33 min.", "Together these used 21 vCPU-hours.", "These runs were for 5 cuts of its faces together."]}}